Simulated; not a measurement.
{"material": "ZrO2 with Y on 12.5% of the cation sites and F on 6.25% of the anion sites, stress-free", "series": ["Fluorite oxides with 4 Y on cation sites and 4 F on anion sites, in a cell of 32 formula units, stress-free: the host changes", "ZrO2 with 4 X on cation sites and 4 F on anion sites, in a cell of 32 formula units, stress-free: the element X changes", "ZrO2 with n Y on cation sites and n F on anion sites, in a cell of 32 formula units, stress-free: the number n changes"], "method": "Plane-wave PAW DFT in our DFT code, with static nuclei, in a neutral periodic cell of 32 formula units, Zr28Y4O60F4. Structures were searched with the learned potential PET-MAD, which also proposed the steps, and relaxed on r²SCAN+rVV10's forces at the k-point (¼, ¼, ¼). Values in r²SCAN, PBEsol and LDA are each relaxed again in that functional, on its own lattice, and HSE06's are single points on the r²SCAN+rVV10 structures. Energies, gaps and charges are taken on four k-points that include Γ, after a search for lower electronic states, which also tries spin in the main method, and in the others if the gap is narrow. A gap is between the last filled and the first empty level there, a defect's included. The smooth cutoff is centred at 570 eV, or 510 eV in HSE06. The cell's edges are free and its angles held. The polar phase's long axis is a, its polar and spacer layers alternate along b, and its polar axis is c. Space groups are those of the pure oxides. The starting state was tested for a plateau by relaxing its atoms further, towards 0.001 eV/Å, and then its cell if they moved, and any fall of over 0.5 meV per formula unit was kept. The reversed states and any minimum on a route weren't tested so. The cations are in one fixed quasi-random arrangement. Coordinations are Hoppe's effective ones, with their weighted bond lengths. The dopants' and vacancies' sites aren't searched again in the reversed state, so it can differ in energy. Uniform reversal is a climbing elastic band on which the rows of anions along c are held in step, as is the ions' net shift along a and b. The atoms are otherwise free. A barrier is its top over the starting state. That top wasn't tested for a second unstable direction, so a lower way may lie beside it. The polarisation is half the charge that a reversal moves along c, by Berry phases. Those phases, and the images' and the reversed state's energies, are at (¼, ¼, ¼). The steepest slope is the field along c at which the band's own path would run downhill throughout. Nothing is relaxed in a field, so it only estimates the intrinsic coercive field. Real films switch by nuclei and moving walls, at lower fields. The free path holds no atoms, and its barrier depends on the cell's size. It was searched with PET-MAD, on which its way between the saddles rests. The other methods have only the saddle that is highest in the main one.", "known_errors": ["The checks against measurements give mean differences, for r²SCAN+rVV10 unless another method is named. Our marks were set beforehand. A value's is in brackets, and changes between compositions or stresses have to be within 50% of their size, with 80% going the right way.", "The polarisation by the tetragonal route, against spontaneous ones inferred from Y-doped HfO2 films: 12% off on 3 values (mark 20%). This met our marks.", "That polarisation, against √3 times the remanent one of (111) HfO2 films with Ce, Y or Zr: 2.1 times as large on 5 values (mark 20%); the changes are 46% off; 2 of 2 go the right way. This missed our marks. A remanent value counts only the part of a film that is polar and switches.", "The steepest slope of a uniform reversal's energy against its polarisation, on the route where it's least, against the coercive fields along c of (111) HfO2 films with Ce, Y or Zr: 7.7 times as large on 5 values (mark 50%). This missed our marks. Films switch by nuclei and moving walls.", "Barriers have no measured values. Other dopants weren't checked, nor the effects of vacancies or strain.", "VASP's r²SCAN+rVV10 differs by 4% on 22 barriers (of 74 meV per formula unit on average).", "In undoped crystals, on 24 barriers (of 106 meV per formula unit on average), the differences from the RPA are 5% for r²SCAN+rVV10, 7% for r²SCAN, 5% for PBEsol, 9% for LDA and 12% for HSE06.", "The free path is searched twice, the second time harder, and the lower sound one is kept. ", "Our DFT code warns that the Berry phases' mesh is coarse, but 2×2×4 k-points changed 15 polarisations by 0.3% at most.", "Another quasi-random arrangement of the dopants changed 48 uniform barriers by 11% on average, and 37 meV per formula unit at most."], "starting_state": {"r²SCAN+rVV10": {"a_b_c_A": [5.296, 5.101, 5.137], "volume_per_cation_site_A3": 34.69, "by_element": {"Y": {"coordination": 6.9, "bond_A": 2.27, "bader_charge_e": 2.26}, "Zr": {"coordination": 6.7, "bond_A": 2.146, "bader_charge_e": 2.69}, "O": {"coordination": 3.4, "bond_A": 2.152, "bader_charge_e": -1.35}, "F": {"coordination": 2.9, "bond_A": 2.237, "bader_charge_e": -0.82}}, "mean_anion_shifts_from_fluorite_A": {"tetragonal_along_a": 0.346, "polar_along_c": 0.278, "antipolar_along_c": 0.277}}, "gap_eV": {"r²SCAN+rVV10": 4.4, "HSE06": 5.52}}, "uniform_reversal": {"by the tetragonal structure": {"motion": "The threefold oxygens go back through their fluorite sites, and the same layers end polar.", "barrier_meV_per_formula_unit": {"r²SCAN+rVV10": 44.9, "r²SCAN": 44.4, "PBEsol": 43.7, "LDA": 57.3, "HSE06": 44.0}, "polarisation_uC_per_cm2": {"r²SCAN+rVV10": 47.2, "r²SCAN": 45.5, "PBEsol": 47.7, "LDA": 49.2}, "steepest_slope_as_a_field_there_and_back_MV_per_cm": {"r²SCAN+rVV10": [13.3, 8.7], "r²SCAN": [13.4, 8.5], "PBEsol": [13.9, 8.8], "LDA": [15.6, 14.2]}, "reversed_state's_energy_meV_per_formula_unit": {"r²SCAN+rVV10": 18.3, "r²SCAN": 17.8, "PBEsol": 17.2, "LDA": 18.2}, "r²SCAN+rVV10": {"tetragonal_minimum": "a distorted one, in which only 64% of the Hf and Zr that could have eight bonds keep them", "anions'_mean_travel_against_the_cations_A": 0.554, "effective_charge_of_an_anion_over_that_travel_e": -1.84, "images": {"charge_switched_uC_per_cm2": [0.0, 5.9, 11.9, 18.4, 24.8, 36.3, 46.8, 55.5, 63.5, 71.1, 80.9, 88.0, 94.3], "energy_meV_per_formula_unit": [0.0, 7.8, 24.6, 39.0, 43.3, 34.8, 27.9, 33.0, 41.0, 44.9, 37.3, 24.3, 18.3], "largest_force_left_eV_per_A": 0.04}}, "top": {"r²SCAN+rVV10": {"a_b_c_A": [5.274, 5.126, 5.139], "volume_per_cation_site_A3": 34.73, "by_element": {"Y": {"coordination": 7.0, "bond_A": 2.279, "bader_charge_e": 2.26}, "Zr": {"coordination": 6.4, "bond_A": 2.139, "bader_charge_e": 2.69}, "O": {"coordination": 3.2, "bond_A": 2.148, "bader_charge_e": -1.35}, "F": {"coordination": 2.8, "bond_A": 2.23, "bader_charge_e": -0.82}}, "mean_anion_shifts_from_fluorite_A": {"tetragonal_along_a": 0.297, "polar_along_c": -0.133, "antipolar_along_c": -0.112}}, "gap_eV": {"r²SCAN+rVV10": 4.49, "HSE06": 5.62}}}, "with the layers changing roles": {"motion": "The spacer layers turn polar as the polar ones turn into spacers. Halfway is the Pbcn structure, or the tetragonal one where the antipolar shift vanishes.", "barrier_meV_per_formula_unit": {"r²SCAN+rVV10": 78.2, "r²SCAN": 75.2, "PBEsol": 78.1, "HSE06": 76.3}, "polarisation_uC_per_cm2": {"r²SCAN+rVV10": 48.5, "r²SCAN": 46.6, "PBEsol": 49.0, "LDA": 50.9}, "steepest_slope_as_a_field_there_and_back_MV_per_cm": {"r²SCAN+rVV10": [10.2, 5.2], "r²SCAN": [10.4, 4.8], "PBEsol": [10.1, 4.7], "LDA": [13.1, 5.1]}, "reversed_state's_energy_meV_per_formula_unit": {"r²SCAN+rVV10": 63.8, "r²SCAN": 63.1, "PBEsol": 65.7, "LDA": 67.7}, "antipolar_shift_near_halfway_A": {"r²SCAN+rVV10": 0.01, "r²SCAN": 0.01, "PBEsol": 0.01, "LDA": 0.01}, "r²SCAN+rVV10": {"anions'_mean_travel_against_the_cations_A": 0.551, "effective_charge_of_an_anion_over_that_travel_e": -1.91, "images": {"charge_switched_uC_per_cm2": [0.0, 2.8, 5.4, 8.3, 12.3, 17.0, 21.6, 26.4, 31.5, 36.7, 44.7, 52.2, 58.5, 64.0, 69.4, 74.4, 78.4, 83.9, 88.3, 92.7, 97.0], "energy_meV_per_formula_unit": [0.0, 1.3, 4.4, 10.0, 18.8, 28.4, 35.2, 38.7, 39.0, 36.8, 34.6, 39.2, 50.5, 62.5, 71.9, 77.4, 78.2, 75.1, 70.2, 65.8, 63.8], "largest_force_left_eV_per_A": 0.07}}, "top": {"r²SCAN+rVV10": {"a_b_c_A": [5.297, 5.132, 5.138], "volume_per_cation_site_A3": 34.92, "by_element": {"Y": {"coordination": 6.8, "bond_A": 2.267, "bader_charge_e": 2.26}, "Zr": {"coordination": 6.3, "bond_A": 2.135, "bader_charge_e": 2.69}, "O": {"coordination": 3.2, "bond_A": 2.143, "bader_charge_e": -1.35}, "F": {"coordination": 3.5, "bond_A": 2.289, "bader_charge_e": -0.82}}, "mean_anion_shifts_from_fluorite_A": {"tetragonal_along_a": 0.318, "polar_along_c": -0.165, "antipolar_along_c": 0.153}}, "gap_eV": {"r²SCAN+rVV10": 4.37, "HSE06": 5.49}}}, "across the cation planes": {"motion": "The threefold oxygens go on through a plane of cations, by the Pbcm structure. That moves charge the opposite way to the other two routes.", "barrier_meV_per_formula_unit": {"r²SCAN+rVV10": 126.2, "r²SCAN": 136.9, "PBEsol": 130.8, "LDA": 130.3, "HSE06": 155.7}, "polarisation_uC_per_cm2": {"r²SCAN+rVV10": 63.2, "r²SCAN": 64.2, "PBEsol": 63.1, "LDA": 63.4}, "steepest_slope_as_a_field_there_and_back_MV_per_cm": {"r²SCAN+rVV10": [13.7, 13.7], "r²SCAN": [14.4, 14.4], "PBEsol": [14.4, 14.5], "LDA": [14.8, 14.9]}, "reversed_state's_energy_meV_per_formula_unit": {"r²SCAN+rVV10": 2.1, "r²SCAN": 2.2, "PBEsol": 1.8, "LDA": 1.8}, "r²SCAN+rVV10": {"anions'_mean_travel_against_the_cations_A": 0.726, "effective_charge_of_an_anion_over_that_travel_e": -1.88, "images": {"charge_switched_uC_per_cm2": [0.0, 8.0, 18.4, 31.7, 47.0, 63.6, 79.5, 94.2, 107.2, 118.0, 126.3], "energy_meV_per_formula_unit": [0.0, 8.1, 34.0, 73.1, 110.5, 126.1, 111.2, 75.5, 37.3, 10.6, 2.1], "largest_force_left_eV_per_A": 0.03}}, "top": {"r²SCAN+rVV10": {"a_b_c_A": [5.323, 5.041, 5.061], "volume_per_cation_site_A3": 33.95, "by_element": {"Y": {"coordination": 6.6, "bond_A": 2.263, "bader_charge_e": 2.25}, "Zr": {"coordination": 6.0, "bond_A": 2.124, "bader_charge_e": 2.67}, "O": {"coordination": 3.1, "bond_A": 2.121, "bader_charge_e": -1.34}, "F": {"coordination": 2.4, "bond_A": 2.21, "bader_charge_e": -0.82}}, "mean_anion_shifts_from_fluorite_A": {"tetragonal_along_a": 0.37, "polar_along_c": 0.639, "antipolar_along_c": 0.638}}, "gap_eV": {"r²SCAN+rVV10": 4.41, "HSE06": 5.43}}}}, "easiest_uniform_route": {"r²SCAN+rVV10": "by the tetragonal structure", "r²SCAN": "by the tetragonal structure", "PBEsol": "by the tetragonal structure", "LDA": "by the tetragonal structure", "HSE06": "by the tetragonal structure"}, "lowest_free_path_found": {"search": "PET-MAD relaxed 14 paths, towards 3 reversed states. The one that was kept, by its r²SCAN+rVV10 top, began as the route by the tetragonal structure, taken as a moving front. It has 2 high summits in PET-MAD, of which r²SCAN+rVV10 refined 1.", "barrier_meV_per_formula_unit": {"r²SCAN+rVV10": 42.2, "r²SCAN": 41.7, "PBEsol": 40.7, "LDA": 36.7, "HSE06": 41.5}, "r²SCAN+rVV10": {"barrier_eV_per_cell": 1.35, "barrier_over_the_lowest_uniform_one": 0.94, "rows_of_oxygen_at_the_top": {"under a fifth of the way": 0, "on their way": 7, "over four fifths of the way": 1}}, "top": {"r²SCAN+rVV10": {"a_b_c_A": [5.27, 5.125, 5.14], "volume_per_cation_site_A3": 34.71, "by_element": {"Y": {"coordination": 7.0, "bond_A": 2.283, "bader_charge_e": 2.26}, "Zr": {"coordination": 6.4, "bond_A": 2.14, "bader_charge_e": 2.69}, "O": {"coordination": 3.3, "bond_A": 2.149, "bader_charge_e": -1.35}, "F": {"coordination": 2.8, "bond_A": 2.23, "bader_charge_e": -0.82}}, "mean_anion_shifts_from_fluorite_A": {"tetragonal_along_a": 0.294, "polar_along_c": -0.132, "antipolar_along_c": -0.111}}, "gap_eV": {"r²SCAN+rVV10": 4.5, "HSE06": 5.63}}}, "changes": {"from": "ZrO2, stress-free", "the barrier to uniform reversal by the tetragonal structure, in meV per formula unit": {"r²SCAN+rVV10": 2.7, "r²SCAN": 3.6, "PBEsol": 2.2, "LDA": 18.3, "HSE06": 2.9, "methods_agree_on_the_sign": "yes"}, "the barrier to uniform reversal with the layers changing roles, in meV per formula unit": "Not compared, as the two cases' bands pass by different structures halfway.", "the barrier to uniform reversal across the cation planes, in meV per formula unit": {"r²SCAN+rVV10": -2.9, "r²SCAN": -5.5, "PBEsol": -4.0, "LDA": -0.4, "HSE06": -8.1, "methods_agree_on_the_sign": "too close to tell"}, "the barrier on the lowest free path found, in meV per formula unit": {"r²SCAN+rVV10": 0.0, "r²SCAN": 0.9, "PBEsol": -0.9, "LDA": -1.6, "HSE06": 0.6, "methods_agree_on_the_sign": "too close to tell", "note": "The two paths differ in kind, as only one has its rows in step at its top."}, "the polarisation that reverses by the tetragonal structure, in μC/cm²": {"r²SCAN+rVV10": -6.5, "r²SCAN": -6.2, "PBEsol": -6.8, "LDA": -7.2, "methods_agree_on_the_sign": "yes"}, "the polarisation that reverses across the cation planes, in μC/cm²": {"r²SCAN+rVV10": -3.3, "r²SCAN": -3.6, "PBEsol": -3.1, "LDA": -2.7, "methods_agree_on_the_sign": "yes"}}, "r²SCAN+rVV10_structure_at_the_top_by_the_tetragonal_structure": {"cell_A": [[10.547, 0.0, 0.0], [0.0, 10.252, 0.0], [0.0, 0.0, 10.278]], "fractional_positions": {"Y": "0.9905 0.0061 0.0312; 0.2562 0.5131 0.2838; 0.4923 0.5006 0.5276; 0.5023 0.7489 0.7763", "Zr": "0.0004 0.0012 0.5287; 0.0051 0.2491 0.2764; 0.0068 0.2506 0.7756; 0.9919 0.5078 0.0201; 0.9946 0.4953 0.5170; 0.0049 0.7461 0.2709; 0.9930 0.7391 0.7666; 0.2457 0.0041 0.2721; 0.2655 0.0170 0.7725; 0.2298 0.2432 0.0190; 0.2390 0.2562 0.5211; 0.2573 0.5113 0.7759; 0.2476 0.7418 0.0375; 0.2399 0.7419 0.5355; 0.4857 0.0061 0.0314; 0.4848 0.0212 0.5347; 0.5067 0.2404 0.2831; 0.5116 0.2518 0.7894; 0.5022 0.5083 0.0202; 0.5203 0.7361 0.2704; 0.7614 0.0046 0.2825; 0.7692 0.0051 0.7820; 0.7365 0.2410 0.0359; 0.7398 0.2414 0.5317; 0.7543 0.4975 0.2753; 0.7549 0.5007 0.7732; 0.7431 0.7507 0.0208; 0.7516 0.7370 0.5161", "O": "0.1405 0.1239 0.1509; 0.1004 0.1192 0.3946; 0.1507 0.1153 0.6406; 0.1147 0.1236 0.8921; 0.0816 0.3607 0.1237; 0.1438 0.3674 0.3876; 0.0806 0.3533 0.6239; 0.1613 0.3691 0.8793; 0.1402 0.6183 0.1413; 0.1051 0.6287 0.4017; 0.1348 0.6082 0.6469; 0.1040 0.6330 0.8961; 0.1027 0.8658 0.1498; 0.1747 0.8752 0.3997; 0.0946 0.8625 0.6468; 0.3863 0.1379 0.1556; 0.3520 0.1201 0.4121; 0.3964 0.1370 0.6632; 0.3571 0.1435 0.9045; 0.3974 0.3707 0.3798; 0.3292 0.3841 0.6377; 0.4159 0.3964 0.8804; 0.3986 0.6308 0.1434; 0.3662 0.6603 0.3961; 0.3758 0.6338 0.6500; 0.3532 0.6354 0.9033; 0.3395 0.8897 0.1341; 0.3458 0.8956 0.6229; 0.4036 0.9047 0.8802; 0.6377 0.1093 0.1561; 0.6045 0.1112 0.4031; 0.6436 0.0980 0.6493; 0.6063 0.1175 0.9066; 0.5767 0.3572 0.1319; 0.6603 0.3520 0.3785; 0.5928 0.3466 0.6372; 0.6655 0.3603 0.8845; 0.6477 0.6175 0.1481; 0.6157 0.6104 0.3908; 0.6498 0.6199 0.6467; 0.6117 0.6124 0.9018; 0.5816 0.8514 0.1107; 0.6721 0.8485 0.3632; 0.6683 0.8617 0.8666; 0.8807 0.1423 0.1628; 0.8548 0.1248 0.4132; 0.8998 0.1260 0.6575; 0.8559 0.1417 0.9048; 0.8296 0.3974 0.1170; 0.9030 0.3858 0.3734; 0.8365 0.3850 0.6247; 0.9179 0.3990 0.8672; 0.8966 0.6383 0.1395; 0.8591 0.6270 0.3896; 0.8938 0.6273 0.6369; 0.8521 0.6338 0.8899; 0.8352 0.8867 0.1347; 0.9204 0.8852 0.3828; 0.8352 0.8822 0.6270; 0.9145 0.8854 0.8733", "F": "0.1650 0.8762 0.8976; 0.3314 0.3913 0.1178; 0.4341 0.9036 0.3628; 0.5826 0.8504 0.5940"}}, "run_times": ["tighter r²SCAN+rVV10 relaxations of the phases in our DFT code, 12 runs (96 atoms): 42 to 328 s each on 8 vCPUs (AMD EPYC, Intel Xeon).", "one route's r²SCAN+rVV10 relaxations and elastic bands in our DFT code, with starts and steps from PET-MAD, 4 runs (96 atoms): 447 to 1,410 s each on 8 vCPUs (AMD EPYC, Intel Xeon).", "a search for paths with PET-MAD, and its r²SCAN+rVV10 saddles in our DFT code, 2 runs (96 atoms): 1,413 to 2,762 s each on 8 vCPUs (AMD EPYC).", "r²SCAN+rVV10 single points in our DFT code, with a search for lower electronic states and Bader charges (96 atoms): 1,706 s on 8 vCPUs (Intel Xeon).", "the phases, bands and saddle relaxed again in r²SCAN, in our DFT code, with steps from PET-MAD (96 atoms): 2,993 s on 8 vCPUs (Intel Xeon).", "tighter r²SCAN relaxations of the phases in our DFT code (96 atoms): 251 s on 8 vCPUs (Intel Xeon).", "r²SCAN single points in our DFT code, with a search for lower electronic states (96 atoms): 1,098 s on 8 vCPUs (Intel Xeon).", "the phases, bands and saddle relaxed again in PBEsol, in our DFT code, with steps from PET-MAD (96 atoms): 1,914 s on 8 vCPUs (Intel Xeon).", "tighter PBEsol relaxations of the phases in our DFT code (96 atoms): 139 s on 8 vCPUs (AMD EPYC).", "PBEsol single points in our DFT code, with a search for lower electronic states (96 atoms): 92 s on 8 vCPUs (AMD EPYC).", "the phases, bands and saddle relaxed again in LDA, in our DFT code, with steps from PET-MAD (96 atoms): 4,367 s on 8 vCPUs (Intel Xeon).", "tighter LDA relaxations of the phases in our DFT code (96 atoms): 115 s on 8 vCPUs (AMD EPYC).", "LDA single points in our DFT code, with a search for lower electronic states (96 atoms): 163 s on 8 vCPUs (Intel Xeon).", "HSE06 single points in our DFT code, with a search for lower electronic states (96 atoms): 2,130 s on 16 vCPUs (Intel Xeon).", "r²SCAN+rVV10 single points in our DFT code, with a search for lower electronic states and Berry phases (96 atoms): 3,040 s on 8 vCPUs (AMD EPYC).", "r²SCAN single points in our DFT code, with a search for lower electronic states and Berry phases (96 atoms): 2,461 s on 8 vCPUs (Intel Xeon).", "PBEsol single points in our DFT code, with a search for lower electronic states and Berry phases (96 atoms): 478 s on 8 vCPUs (AMD EPYC).", "LDA single points in our DFT code, with a search for lower electronic states and Berry phases (96 atoms): 695 s on 8 vCPUs (Intel Xeon).", "r²SCAN+rVV10 single points in our DFT code, with a search for lower electronic states, 2 runs (96 atoms): 274 to 294 s each on 8 vCPUs (AMD EPYC 9755)."]}